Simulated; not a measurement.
{"series": "The Ge–Ir system: Hall coefficients", "what_changes": "the structure, and the share of Ir where the formulas differ", "about": "These values are gathered from the members' own records, and the series may have further members that aren't given here. A pair of members is compared in the methods that have both. The methods disagree on it if two put it in opposite orders, each by more than any stated margin, and it's otherwise too close to tell if one is within that margin. Signs are counted likewise. A percentage is null where the mean size is within the margin. Agreement between methods doesn't show that they're right.", "quantities": [{"quantity": "the mean weak-field Hall coefficient at 295 K, for equal mean free paths, in 1e-10 m³/C", "methods_and_checks": ["Plane-wave PAW DFT, on perfect crystals at zero pressure, some of which may really be disordered, or stable only at another pressure or temperature. The main method is r²SCAN. Every method takes the main one's 0 K lattice. The transport is semiclassical, and the scattering isn't calculated: all states are assumed to have equal paths. The mean is a third of the Hall tensor's trace, and is negative for electrons. Our Hall coefficients missed their lab check, which was fixed beforehand for equal paths. In 15 nonmagnetic compounds at room temperature, two of them silicides and none an aluminide, the main method's differed from the measured ones by a median 59%, with one sign wrong, and 5 of 14 elements' signs were wrong too. For equal times the compounds' differed by 57%, with no sign wrong. With the phonons' own scattering they differed by 39%, with no sign wrong, in the 14 that gave a value. Most of the measurements are of films or were read off figures, and three doubtful ones were left out. Other studies of three of our worst misses, which we looked for only afterwards, differ from those used by up to tenfold and lie nearer to ours, so these figures may overstate our errors up to twofold."], "members": [{"member": "IrGe4 (P3_121)", "note": "In r²SCAN its ρλ differs 3.4-fold between directions, so a polycrystal's Hall coefficient can lie far from this mean.", "r²SCAN": 22.3, "PBEsol": 17.7, "LAK": 19.7, "HSE06": 19.9, "r²SCAN with spin–orbit coupling": 19.4}, {"member": "Ir3Ge7 (Im-3m)", "note": "In LAK and HSE06 its Fermi surface is small, so a slight shift of its bands or slight doping could change these values greatly.", "r²SCAN": 131.0, "PBEsol": 68.6, "LAK": 299.0, "HSE06": 362.0, "r²SCAN with spin–orbit coupling": 81.0}, {"member": "IrGe (Pnma)", "note": "In r²SCAN its ρλ differs 2.3-fold between directions, so a polycrystal's Hall coefficient can lie far from this mean.", "r²SCAN": 1.55, "PBEsol": 1.45, "LAK": 1.7, "HSE06": 1.72, "r²SCAN with spin–orbit coupling": 1.92}], "agreement": {"margin": 0.05, "all methods": {"on_each_member's_sign": {"agree": 3, "disagree": 0}, "on_each_pair's_order": {"agree": 3, "disagree": 0}}, "PBEsol against r²SCAN": {"on_each_member's_sign": {"agree": 3, "disagree": 0}, "on_each_pair's_order": {"agree": 3, "disagree": 0}, "mean_difference": -22.4, "mean_absolute_difference_as_percent_of_the_mean_size": 43.3, "mean_absolute_difference_in_changes_between_members_as_percent_of_their_mean_size": 48.1}, "LAK against r²SCAN": {"on_each_member's_sign": {"agree": 3, "disagree": 0}, "on_each_pair's_order": {"agree": 3, "disagree": 0}, "mean_difference": 55.2, "mean_absolute_difference_as_percent_of_the_mean_size": 110.3, "mean_absolute_difference_in_changes_between_members_as_percent_of_their_mean_size": 131.8}, "HSE06 against r²SCAN": {"on_each_member's_sign": {"agree": 3, "disagree": 0}, "on_each_pair's_order": {"agree": 3, "disagree": 0}, "mean_difference": 76.3, "mean_absolute_difference_as_percent_of_the_mean_size": 150.8, "mean_absolute_difference_in_changes_between_members_as_percent_of_their_mean_size": 180.3}, "r²SCAN with spin–orbit coupling against r²SCAN": {"on_each_member's_sign": {"agree": 3, "disagree": 0}, "on_each_pair's_order": {"agree": 3, "disagree": 0}, "mean_difference": -17.5, "mean_absolute_difference_as_percent_of_the_mean_size": 34.4, "mean_absolute_difference_in_changes_between_members_as_percent_of_their_mean_size": 38.9}}}, {"quantity": "the mean weak-field Hall coefficient at 295 K, for equal relaxation times, in 1e-10 m³/C", "methods_and_checks": ["Plane-wave PAW DFT, on perfect crystals at zero pressure, some of which may really be disordered, or stable only at another pressure or temperature. The main method is r²SCAN. Every method takes the main one's 0 K lattice. The transport is semiclassical, and the scattering isn't calculated: all states are assumed to have equal times. The mean is a third of the Hall tensor's trace, and is negative for electrons. Our Hall coefficients missed their lab check, which was fixed beforehand for equal paths. In 15 nonmagnetic compounds at room temperature, two of them silicides and none an aluminide, the main method's differed from the measured ones by a median 59%, with one sign wrong, and 5 of 14 elements' signs were wrong too. For equal times the compounds' differed by 57%, with no sign wrong. With the phonons' own scattering they differed by 39%, with no sign wrong, in the 14 that gave a value. Most of the measurements are of films or were read off figures, and three doubtful ones were left out. Other studies of three of our worst misses, which we looked for only afterwards, differ from those used by up to tenfold and lie nearer to ours, so these figures may overstate our errors up to twofold."], "members": [{"member": "IrGe4 (P3_121)", "note": "In r²SCAN its ρλ differs 3.4-fold between directions, so a polycrystal's Hall coefficient can lie far from this mean.", "r²SCAN": 20.5, "PBEsol": 19.8, "LAK": 15.0, "HSE06": 19.7, "r²SCAN with spin–orbit coupling": 20.9}, {"member": "Ir3Ge7 (Im-3m)", "note": "In LAK and HSE06 its Fermi surface is small, so a slight shift of its bands or slight doping could change these values greatly.", "r²SCAN": 122.0, "PBEsol": 66.8, "LAK": 282.0, "HSE06": 499.0, "r²SCAN with spin–orbit coupling": 52.4}, {"member": "IrGe (Pnma)", "note": "In r²SCAN its ρλ differs 2.3-fold between directions, so a polycrystal's Hall coefficient can lie far from this mean.", "r²SCAN": 0.902, "PBEsol": 0.79, "LAK": 0.941, "HSE06": 1.07, "r²SCAN with spin–orbit coupling": 1.22}], "agreement": {"margin": 0.05, "all methods": {"on_each_member's_sign": {"agree": 3, "disagree": 0}, "on_each_pair's_order": {"agree": 3, "disagree": 0}}, "PBEsol against r²SCAN": {"on_each_member's_sign": {"agree": 3, "disagree": 0}, "on_each_pair's_order": {"agree": 3, "disagree": 0}, "mean_difference": -18.7, "mean_absolute_difference_as_percent_of_the_mean_size": 39.1, "mean_absolute_difference_in_changes_between_members_as_percent_of_their_mean_size": 45.5}, "LAK against r²SCAN": {"on_each_member's_sign": {"agree": 3, "disagree": 0}, "on_each_pair's_order": {"agree": 3, "disagree": 0}, "mean_difference": 51.5, "mean_absolute_difference_as_percent_of_the_mean_size": 115.4, "mean_absolute_difference_in_changes_between_members_as_percent_of_their_mean_size": 136.7}, "HSE06 against r²SCAN": {"on_each_member's_sign": {"agree": 3, "disagree": 0}, "on_each_pair's_order": {"agree": 3, "disagree": 0}, "mean_difference": 125.0, "mean_absolute_difference_as_percent_of_the_mean_size": 263.6, "mean_absolute_difference_in_changes_between_members_as_percent_of_their_mean_size": 312.0}, "r²SCAN with spin–orbit coupling against r²SCAN": {"on_each_member's_sign": {"agree": 3, "disagree": 0}, "on_each_pair's_order": {"agree": 3, "disagree": 0}, "mean_difference": -23.0, "mean_absolute_difference_as_percent_of_the_mean_size": 49.0, "mean_absolute_difference_in_changes_between_members_as_percent_of_their_mean_size": 57.8}}}, {"quantity": "the transverse magnetoresistance at 295 K, in 10 T and for a path of 10 nm, in %", "methods_and_checks": ["Plane-wave PAW DFT, on perfect crystals at zero pressure, some of which may really be disordered, or stable only at another pressure or temperature. The main method is r²SCAN. Every method takes the main one's 0 K lattice. The transport is semiclassical, and the scattering isn't calculated: all states are assumed to have equal paths. It's a mean over three axes at right angles, and has no lab check."], "members": [{"member": "IrGe4 (P3_121)", "r²SCAN": 2.5, "PBEsol": 2.2, "LAK": 2.5, "HSE06": 2.7, "r²SCAN with spin–orbit coupling": 2.4}, {"member": "Ir3Ge7 (Im-3m)", "note": "In LAK and HSE06 its Fermi surface is small, so a slight shift of its bands or slight doping could change these values greatly.", "r²SCAN": 4.2, "PBEsol": 5.1, "LAK": 4.4, "HSE06": 5.6, "r²SCAN with spin–orbit coupling": 2.1}, {"member": "IrGe (Pnma)", "r²SCAN": 1.2, "PBEsol": 1.2, "LAK": 1.1, "HSE06": 0.89, "r²SCAN with spin–orbit coupling": 1.4}], "agreement": {"margin": 0.01, "all methods": {"on_each_member's_sign": {"agree": 3, "disagree": 0}, "on_each_pair's_order": {"agree": 2, "disagree": 1}}, "PBEsol against r²SCAN": {"on_each_member's_sign": {"agree": 3, "disagree": 0}, "on_each_pair's_order": {"agree": 3, "disagree": 0}, "mean_difference": 0.2, "mean_absolute_difference_as_percent_of_the_mean_size": 15.2, "mean_absolute_difference_in_changes_between_members_as_percent_of_their_mean_size": 40.0}, "LAK against r²SCAN": {"on_each_member's_sign": {"agree": 3, "disagree": 0}, "on_each_pair's_order": {"agree": 3, "disagree": 0}, "mean_difference": 0.0333, "mean_absolute_difference_as_percent_of_the_mean_size": 3.8, "mean_absolute_difference_in_changes_between_members_as_percent_of_their_mean_size": 10.0}, "HSE06 against r²SCAN": {"on_each_member's_sign": {"agree": 3, "disagree": 0}, "on_each_pair's_order": {"agree": 3, "disagree": 0}, "mean_difference": 0.43, "mean_absolute_difference_as_percent_of_the_mean_size": 24.2, "mean_absolute_difference_in_changes_between_members_as_percent_of_their_mean_size": 57.0}, "r²SCAN with spin–orbit coupling against r²SCAN": {"on_each_member's_sign": {"agree": 3, "disagree": 0}, "on_each_pair's_order": {"agree": 2, "disagree": 1}, "mean_difference": -0.667, "mean_absolute_difference_as_percent_of_the_mean_size": 30.4, "mean_absolute_difference_in_changes_between_members_as_percent_of_their_mean_size": 76.7}}}]}